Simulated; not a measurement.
{"formula": "Ca5Ga2As6", "space_group": "Pbam", "property": "point defect", "of": {"defect": "Te on As's site", "site": ["As", "4h", 0.1561, 0.0976, 0.5]}, "method": {"name": "r²SCAN supercell at one k-point, searched from several starting structures in PBEsol, corrected for its size, and set against HSE06's band edges", "program": "VASP 6.6.1, with our DFT code for the band edges and the permittivity, and pydefect 0.10.1 for the correction"}, "notes": ["Charges from +1 to −1 were calculated, in a supercell of 78 atoms whose images lie 11.4 Å apart. There, at one mean-value k-point, away from Γ, VASP relaxed 13 defect structures with PBEsol, and then, with r²SCAN, the best at each charge that the defect held. A relaxation stops, often at its first step in the second functional, once it is predicted to gain under 4 meV more in the first or 8 meV in the second, and that gain is counted. One that runs out of steps may have up to 50 meV left. The size correction (after Kumagai and Oba) uses a static permittivity of 15.6 to 19.2 by axis, from our DFT code's perturbation theory with r²SCAN. That functional gives this crystal a direct gap of only 0.39 eV, so the permittivity is a rough one, from a coarse k-mesh that avoids the points of high symmetry. Of three sites it is on the one that is lowest at a charge of +1, by 0.19 and 0.57 eV in PBEsol. Its other charges were started only there, and on another site its levels may differ."], "caution": "Some of these results are doubtful; see the notes after them.", "structure": {"cell": {"a": 11.38, "b": 13.171, "c": 4.144}, "sites": [["Ca", "2a", 0, 0, 0], ["Ca", "4g", 0.0888, 0.2518, 0], ["Ca", "4g", 0.175, 0.5145, 0], ["Ga", "4h", 0.1723, 0.7121, 0.5], ["As", "4g", 0.1613, 0.8185, 0], ["As", "4h", 0.019, 0.407, 0.5], ["As", "4h", 0.1561, 0.0976, 0.5]], "relaxed_in": "r²SCAN", "starting_structure": "a measured one from the Crystallography Open Database"}, "values": {"host_band_gap_eV": 0.7, "stable_charges": [1, 0, -1], "transition_levels": [{"charges": "+1/0", "above_valence_band_eV": 0.53, "below_conduction_band_eV": 0.18}, {"charges": "0/-1", "above_valence_band_eV": 0.56, "below_conduction_band_eV": 0.14}], "formation_energy_with_fermi_level_at_valence_band_top_eV": {"+1": 0.68, "0": 1.2, "-1": 1.77}, "formation_energy_with_fermi_level_in_mid_gap_eV": 1.03, "growth_for_these_energies": {"favours_the_defect": "most", "chemical_potentials_from_elements_at_0_K_eV": {"Te": -1.67, "As": -0.5}, "in_equilibrium_with": ["solid Ca₃Ga₂As₄ (structure by analogy)", "solid CaTe from the Materials Project"]}, "unpaired_electrons": {"+1": 0, "0": 1, "-1": 0}, "capture_of_a_carrier": {"charge_before": 0, "captures": "hole", "zero_phonon_line_eV": 0.52, "relaxation_energy_eV": 0.4, "mean_phonon_energy_meV": 19, "huang_rhys_factor": 20.6, "classical_barrier_to_nonradiative_capture_eV": 0.01, "emission_peak_if_radiative_eV": null, "emission_width_at_300_K_eV": null}}, "ground_state": {"method": "r²SCAN", "program": "our DFT code", "energy_above_hull_meV_per_atom": 0, "magnetic_order": "none"}, "notes_on_the_results": {"notes": ["Aligned by the mean electrostatic potential, HSE06's valence-band top lies 0.17 eV below r²SCAN's, and its conduction-band bottom 0.15 eV above r²SCAN's, whose gap is 0.37 eV with the supercell's settings. Unless it is said below, a deep level stays put while those edges move, so its depth changes by that edge's shift.", "At a charge of +1, it has 1 Ga at 2.76 Å and 6 Ca at 3.12 to 3.15 Å, where As had 1 Ga at 2.47 Å and 6 Ca at 3.00 to 3.03 Å. At a charge of 0, with one unpaired electron and 53% of the atoms' spin on two As, it has 1 Ga at 2.91 Å and 6 Ca at 3.13 Å, where As had 1 Ga at 2.47 Å and 6 Ca at 3.00 to 3.03 Å. At a charge of −1, it has 6 Ca at 3.09 to 3.15 Å and 1 Ga at 3.15 Å, where As had 1 Ga at 2.47 Å and 6 Ca at 3.00 to 3.03 Å.", "At a charge of 0 the defect can capture a hole from the valence-band top, which frees 0.52 eV. The atoms then move, by 3.5 amu^½ Å in mass-weighted distance, and give 0.40 eV to phonons, so the emission peaks at 0.12 eV. Of that relaxation, 0.05 eV is the correction for the cell's size, mostly for the ions' polarisation beyond it. The motion and its forces are only those within the cell. By the forces that set off that motion, the phonons' mean energy is 19 meV, and so the Huang–Rhys factor is 21. That makes the band 0.21 eV wide at half its height in the cold, and 0.35 eV at 300 K. The two states' parabolas cross 0.01 eV up, which is the classical barrier to capture without light. Any error in HSE06's gap passes into these energies. Stiff modes rule the phonons' mean energy, so the Huang–Rhys factor is a lower bound. By these energies so much of what the capture frees goes to phonons that it would hardly give light, so its peak and width are only for information. In our tests in GaN, this method's emission peaks were 0.15 to 0.9 eV too low.", "The level (0/−1) lies inside r²SCAN's own conduction band, and would leave the gap if it moved with that edge to HSE06's. The charge 0 is stable by only 0.02 eV, which is within this method's error, so it may not be stable at all. Only the nearest neighbours are listed, so longer bonds may be left out.", "The remaining notes are on the crystal's structure and ground state.", "In r²SCAN, a gap as narrow as this crystal's is often half the real one, or less."], "on_the_method": {"known_error": "Twenty donors' levels were 0.15 eV from measured ones on average, but the seven deeper than 0.1 eV were 0.4 off and the worst 1.4; formation energies were 0.5 eV off for Schottky and Frenkel pairs, nearly all in halides, and a like calculation of neutral oxygen vacancies was 0.8 eV off."}}, "run_times": {"this_property": ["Our DFT code, r²SCAN single point (26 atoms, 20 k-points): 24 s on 4 vCPUs (AMD EPYC).", "Our DFT code, HSE06 single point with band energies (26 atoms, 24 k-points, bands at 2 k-points): 5.7 min on 32 vCPUs (AMD EPYC).", "Our DFT code, r²SCAN single point with band energies (26 atoms, 32 k-points, bands at 4 k-points): 29 s on 4 vCPUs (AMD EPYC).", "Our DFT code, r²SCAN DFPT permittivity and Born charges with their ground state (26 atoms, 12 k-points): 6.8 min on 16 vCPUs (AMD EPYC).", "Our DFT code, r²SCAN DFPT Γ-point phonons with their ground state (26 atoms, 12 k-points): 34 min on 16 vCPUs (AMD EPYC).", "pydefect, finite-size charge corrections, 19 runs: 2 to 3 s each on 4 vCPUs (AMD EPYC), summing to 49 s.", "Its runs, timed or not, include those on the perfect crystal, and any on an element, but not those behind its hull of competing phases."]}}